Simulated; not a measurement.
{"series": "Core levels after adsorption of compounds of Ti on hydroxylated monoclinic ZrO₂(-111), with 4.5 bridging OH per nm²", "what_changes": "the ligands", "about": "These values are gathered from the members' own records, and the series may have further members that aren't given here. A pair of members is compared in the methods that have both. The methods disagree on it if two put it in opposite orders, each by more than any stated margin, and it's otherwise too close to tell if one is within that margin. Signs are counted likewise. A percentage is null where the mean size is within the margin. Agreement between methods doesn't show that they're right.", "quantities": [{"quantity": "Ti 2p3/2 binding energy from the clean face's vacuum level, in eV", "methods_and_checks": ["Plane-wave PAW DFT in VASP 6.6.1, as the difference of total energies with and without a core hole, corrected on a surface for the hole's periodic images. Each functional takes the same structure, which r²SCAN+rVV10 in our DFT code relaxed, mostly from a learned potential's proposal. Each element's binding energies are tied to one measured line, so the functionals' agreement on their size shows little, and it's their changes between members that test them. The runs have a frozen core, and on our test molecules r²SCAN's 2p shifts of Al, Si, P and S were on average 6 to 7% larger than all-electron PySCF's, by up to 0.6 eV, and some metals' were off by as large a share or more. A small shift whose initial- and final-state parts nearly cancel can be off by a larger one. A member with unlike atoms of an element gives the sort that its note names. Unless the quantity names an element, that atom can be of another element from one member to the next, as the one that binds comes first. Outside metals each face has its own zero, its vacuum level, so a change of binding energy between faces includes that of their potentials, and spectra wouldn't show it as it stands. Members can differ in their site and coverage, and their own records have the known errors."], "members": [{"member": "TiCl4", "note": "2p3/2 of Ti in TiCl4, bonded to 4 Cl, and to 2 O of the surface; its own record has a doubt; its sort is unchecked against measurements. Its energy was slow to settle, probably as electrons drifted into a level that the hole pulls down, so every functional's value may include some or all of that transfer.", "r²SCAN": 462.75, "HSE06": 462.96, "PBEsol": 462.33}, {"member": "Ti(NMe2)4", "note": "2p3/2 of Ti in Ti(NMe2)4, bonded to 4 N, and to O of the surface; its own record has a doubt; its sort is unchecked against measurements", "r²SCAN": 460.9, "HSE06": 460.91, "PBEsol": 460.61}], "agreement": {"margin": 0.1, "all methods": {"on_each_member's_sign": {"agree": 2, "disagree": 0}, "on_each_pair's_order": {"agree": 1, "disagree": 0}}, "HSE06 against r²SCAN": {"on_each_member's_sign": {"agree": 2, "disagree": 0}, "on_each_pair's_order": {"agree": 1, "disagree": 0}, "mean_difference": 0.11, "mean_absolute_difference_as_percent_of_the_mean_size": 0.0, "mean_absolute_difference_in_changes_between_members_as_percent_of_their_mean_size": 10.8}, "PBEsol against r²SCAN": {"on_each_member's_sign": {"agree": 2, "disagree": 0}, "on_each_pair's_order": {"agree": 1, "disagree": 0}, "mean_difference": -0.355, "mean_absolute_difference_as_percent_of_the_mean_size": 0.1, "mean_absolute_difference_in_changes_between_members_as_percent_of_their_mean_size": 7.0}}}, {"quantity": "shift of the named atom's line from the free molecule's, in eV", "methods_and_checks": ["Plane-wave PAW DFT in VASP 6.6.1, as the difference of total energies with and without a core hole, corrected on a surface for the hole's periodic images. Each functional takes the same structure, which r²SCAN+rVV10 in our DFT code relaxed, mostly from a learned potential's proposal. Each element's binding energies are tied to one measured line, so the functionals' agreement on their size shows little, and it's their changes between members that test them. The runs have a frozen core, and on our test molecules r²SCAN's 2p shifts of Al, Si, P and S were on average 6 to 7% larger than all-electron PySCF's, by up to 0.6 eV, and some metals' were off by as large a share or more. A small shift whose initial- and final-state parts nearly cancel can be off by a larger one. A member with unlike atoms of an element gives the sort that its note names. Unless the quantity names an element, that atom can be of another element from one member to the next, as the one that binds comes first. Outside metals each face has its own zero, its vacuum level, so a change of binding energy between faces includes that of their potentials, and spectra wouldn't show it as it stands. Members can differ in their site and coverage, and their own records have the known errors."], "members": [{"member": "TiCl4", "note": "2p3/2 of Ti in TiCl4, bonded to 4 Cl, and to 2 O of the surface; counted from free TiCl4's Ti bonded to 4 Cl; its own record has a doubt; its sort is unchecked against measurements. Its energy was slow to settle, probably as electrons drifted into a level that the hole pulls down, so every functional's value may include some or all of that transfer.", "r²SCAN": -2.21, "HSE06": -2.0, "PBEsol": -2.22}, {"member": "Ti(NMe2)4", "note": "2p3/2 of Ti in Ti(NMe2)4, bonded to 4 N, and to O of the surface; counted from free Ti(NMe2)4's Ti bonded to 4 N; its own record has a doubt; its sort is unchecked against measurements", "r²SCAN": 0.32, "HSE06": 0.35, "PBEsol": 0.3}], "agreement": {"margin": 0.1, "all methods": {"on_each_member's_sign": {"agree": 2, "disagree": 0}, "on_each_pair's_order": {"agree": 1, "disagree": 0}}, "HSE06 against r²SCAN": {"on_each_member's_sign": {"agree": 2, "disagree": 0}, "on_each_pair's_order": {"agree": 1, "disagree": 0}, "mean_difference": 0.12, "mean_absolute_difference_as_percent_of_the_mean_size": 9.5, "mean_absolute_difference_in_changes_between_members_as_percent_of_their_mean_size": 7.1}, "PBEsol against r²SCAN": {"on_each_member's_sign": {"agree": 2, "disagree": 0}, "on_each_pair's_order": {"agree": 1, "disagree": 0}, "mean_difference": -0.015, "mean_absolute_difference_as_percent_of_the_mean_size": 1.2, "mean_absolute_difference_in_changes_between_members_as_percent_of_their_mean_size": 0.4}}}, {"quantity": "shift from the substrate's own line, of a surface atom that the species has changed, in eV", "methods_and_checks": ["Plane-wave PAW DFT in VASP 6.6.1, as the difference of total energies with and without a core hole, corrected on a surface for the hole's periodic images. Each functional takes the same structure, which r²SCAN+rVV10 in our DFT code relaxed, mostly from a learned potential's proposal. Each element's binding energies are tied to one measured line, so the functionals' agreement on their size shows little, and it's their changes between members that test them. The runs have a frozen core, and on our test molecules r²SCAN's 2p shifts of Al, Si, P and S were on average 6 to 7% larger than all-electron PySCF's, by up to 0.6 eV, and some metals' were off by as large a share or more. A small shift whose initial- and final-state parts nearly cancel can be off by a larger one. A member with unlike atoms of an element gives the sort that its note names. Unless the quantity names an element, that atom can be of another element from one member to the next, as the one that binds comes first. Outside metals each face has its own zero, its vacuum level, so a change of binding energy between faces includes that of their potentials, and spectra wouldn't show it as it stands. Members can differ in their site and coverage, and their own records have the known errors."], "members": [{"member": "TiCl4", "note": "3d5/2 of surface Zr bonded to 6 O, and to Cl of the species; its sort is unchecked against measurements", "r²SCAN": 0.15, "HSE06": 0.16, "PBEsol": 0.14}, {"member": "Ti(NMe2)4", "note": "3d5/2 of surface Zr bonded to 6 O, and to N of the species; its own record has a doubt; its sort is unchecked against measurements", "r²SCAN": -0.28, "HSE06": -0.28, "PBEsol": -0.28}], "agreement": {"margin": 0.1, "all methods": {"on_each_member's_sign": {"agree": 2, "disagree": 0}, "on_each_pair's_order": {"agree": 1, "disagree": 0}}, "HSE06 against r²SCAN": {"on_each_member's_sign": {"agree": 2, "disagree": 0}, "on_each_pair's_order": {"agree": 1, "disagree": 0}, "mean_difference": 0.005, "mean_absolute_difference_as_percent_of_the_mean_size": 2.3, "mean_absolute_difference_in_changes_between_members_as_percent_of_their_mean_size": 2.3}, "PBEsol against r²SCAN": {"on_each_member's_sign": {"agree": 2, "disagree": 0}, "on_each_pair's_order": {"agree": 1, "disagree": 0}, "mean_difference": -0.005, "mean_absolute_difference_as_percent_of_the_mean_size": 2.3, "mean_absolute_difference_in_changes_between_members_as_percent_of_their_mean_size": 2.3}}}]}